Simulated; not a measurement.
{"formula": "Li2MnI4", "space_group": "I-42m", "property": "magnetocrystalline anisotropy and orbital moments", "method": {"name": "r²SCAN with spin–orbit coupling, in the projected form, by second variation", "program": "dft", "known_error": "On insulators with first-row d³ or high-spin d⁵ ions in our tests, it missed the measured anisotropy by up to 0.35 meV per magnetic atom. On eight of those in the DFT code, second variation missed by up to 0.13 meV, which was half of that crystal's measured value, and gave the wrong sign for one with a tiny anisotropy. r²SCAN has no unique form for spins that can tilt. On 60 random magnets with small cells, in the DFT code but with older PAW data and coarser k-meshes, the spin–orbit part in its multicollinear form, which we trust less, differed from the projected form's by a median of 21%, and had the other sign for 6. In the projected form, second variation came within 10% of self-consistent runs for 56 of the 58 of those that had both."}, "notes": ["None of the insulators with first-row d³ or high-spin d⁵ ions that we set against measurement had a measured anisotropy over 0.3 meV per magnetic atom. Where the calculated one was larger, PBE and r²SCAN have differed by as much as a factor of two or three.", "The anisotropy is for 0 K, and includes the dipolar energy. We haven't tested the orbital moments against measurements.", "The remaining notes are on the crystal's structure and ground state.", "In our tests on five chlorides and bromides, the gap in r²SCAN with a U was up to 1.5 eV too narrow.", "With spin–orbit coupling a gap in r²SCAN+U+rVV10 is usually too narrow, so it needn't be nearer the real one than the gap without.", "r²SCAN+U+rVV10 can choose the wrong magnetic order, or give one to a crystal that really has none."], "caution": "The crystal's structure or ground state is in some doubt; see the notes after the results.", "values": {"anisotropy_constant_MJ_per_m3": 0.25, "anisotropy_energy_meV_per_magnetic_atom": 0.39, "easy_axis": "c", "direction_is_clear_of_the_known_error": true, "orbital_moments_μB": {"spins along c": {"Mn": 0.034, "I": 0.004}, "spins along a": {"Mn": 0.027, "I": 0.004}}}, "structure": {"cell": {"a": 6.868, "c": 10.464}, "sites": [["Li", "4c", 0, 0.5, 0], ["Mn", "2a", 0, 0, 0], ["I", "8i", 0.2416, 0.2416, 0.132]], "relaxed_in": "r²SCAN+U+rVV10 (U = 1.7 eV on Mn)", "starting_structure": "a calculated one from the Alexandria database"}, "ground_state": {"method": "r²SCAN+U+rVV10", "program": "dft", "energy_above_hull_meV_per_atom": 53, "magnetic_order": "antiferromagnetic"}, "notes_on_the_results": {"notes": ["In the calculated order, spins are parallel out to 6.87 Å, and opposed in all of the Mn–Mn pairs at 7.14 Å and in none at 9.71 Å. The real crystal's pattern can be another.", "Spin–orbit coupling is added to the collinear state by second variation. In r²SCAN the spin moments within atomic spheres are Mn ±4.44, I ±0.03 μB. This calculation leaves out the U, so its moments and gap differ from the ground state's. Without spin–orbit coupling, and on a rough k-mesh, the gap is about 3.2 eV.", "The easy axis is c. Spins at right angles to it, along a, cost 0.386 meV per magnetic atom more, so K = 0.251 MJ/m³.", "In meV per magnetic atom, the energy along a less that along c is made of +0.41 from spin–orbit coupling in second variation and −0.02 from the dipolar fields between the atoms (without a sample's shape). Half the change in each element's spin–orbit energy is Li +0.00, Mn +0.17, I +0.22. That splits what two elements cause together equally between them, and would add up to the first part if second order were exact.", "Orbital moments are means over a site's atoms, projected on orthogonalised (Löwdin) atomic orbitals, in second variation, and positive where parallel to the atom's spin.", "The dipolar part is summed over the spin density of the run without spin–orbit coupling. It leaves out each atom's field on itself, taking an atom to be all the points that lie nearest to it.", "In its projected form, r²SCAN sees the spin density only along the direction that is being tested, so a tilt of the spins away from that direction has no exchange field.", "The finest k-mesh has 256 points, with a smearing of 0.05 eV. The directions are compared by their free energies at that smearing. The PAW data and the cutoff, of 528 eV, are the defaults of the DFT code.", "The remaining notes are on the crystal's structure and ground state.", "The crystal's relaxation moved far from the starting structure.", "Another structure of this formula, one built by analogy in space group Cmmm, lies 52 meV per atom below the crystal."]}, "run_times": {"this_property": ["r²SCAN single point (14 atoms, 32 k-points, spin-polarised): 23 s on 4 vCPUs (Intel Xeon).", "NumPy and SciPy, dipolar sum over the spin density: 16 s on 4 vCPUs (Intel Xeon).", "r²SCAN single point with force-theorem magnetic anisotropy, continued from the converged state, 2 runs (14 atoms, 32 k-points, spin-polarised): 75 s and 2.5 min (256-point k-mesh for the non-self-consistent bands) on 4 vCPUs (Intel Xeon).", "Together these used 18 vCPU-minutes."]}}